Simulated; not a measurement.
{"formula": "CaTe3O8", "space_group": "C2/c", "property": "electronic permittivity and Born charges", "method": {"name": "HSE06 perturbation theory, with the ions held, on the structure from r²SCAN", "program": "dft", "known_error": "In our tests of HSE06 on 19 crystals without moments, the electronic permittivity was typically 2% from the measured one, and at worst 35% too low."}, "notes": ["Those differ slightly, which adds to the error of any difference between the runs, and can by itself fail a check.", "The indices and the reflectance, at normal incidence, hold well below the gap and above the vibrations, and the polarisability is by Clausius and Mossotti's relation. A single permittivity is a mean over directions, and the single index and the reflectance follow from the mean electronic permittivity. The principal indices are listed lowest first, and the birefringence is their spread.", "Tensors have x along a and y in the plane of a and b, and a Born tensor is that of the atom at its site's listed position, with a row for each direction of the field. An element's sites are numbered in the structure's order.", "The structure's stability wasn't tested in HSE06.", "The values leave out spin–orbit coupling.", "The remaining notes are on the crystal's structure and ground state.", "The gap in r²SCAN is typically 20 to 30% too narrow, by our tests."], "caution": "Some of these results are doubtful; see the notes after them.", "structure": {"cell": {"a": 12.58, "b": 5.693, "c": 10.031, "beta": 115.74}, "sites": [["Ca", "4e", 0, 0.4382, 0.25], ["Te", "4a", 0, 0, 0], ["Te", "8f", 0.2161, 0.0881, 0.858], ["O", "8f", 0.0804, 0.2181, 0.6619], ["O", "8f", 0.0989, 0.2415, 0.118], ["O", "8f", 0.1047, 0.0917, 0.4078], ["O", "8f", 0.1842, 0.3954, 0.9104]], "relaxed_in": "r²SCAN", "starting_structure": "a measured one from the Crystallography Open Database"}, "values": {"electronic_permittivity": 4.27, "refractive_index": 2.07, "principal_refractive_indices": [1.921, 2.065, 2.202], "birefringence": 0.282, "reflectance_below_the_gap": 0.121, "electronic_polarisability_Å3_per_formula_unit": 20.1, "electronic_permittivity_tensor": [[4.49, 0, 0.29], [0, 3.69, 0], [0.29, 0, 4.62]], "born_charges_e": [{"site": "Ca", "mean": 2.65, "tensor": [[2.6, 0, 0.07], [0, 3.1, 0], [0.1, 0, 2.27]]}, {"site": "Te1", "mean": 5.7, "tensor": [[6.44, -0.17, 0.27], [0.87, 3.89, -0.61], [0, -1.08, 6.76]]}, {"site": "Te2", "mean": 4.7, "tensor": [[4.94, 1.26, 0.58], [1.42, 3.4, 0.73], [0.61, 0.43, 5.75]]}, {"site": "O1", "mean": -2.23, "tensor": [[-1.61, 0.17, -0.66], [0.07, -1.57, -0.48], [-1.01, -0.19, -3.5]]}, {"site": "O2", "mean": -2.32, "tensor": [[-2.81, -0.86, -0.59], [-0.68, -2.03, -0.2], [-0.27, -0.12, -2.12]]}, {"site": "O3", "mean": -2.31, "tensor": [[-3.76, 0.44, 0.96], [1.11, -1.55, -0.23], [0.58, 0.04, -1.64]]}, {"site": "O4", "mean": -2.01, "tensor": [[-1.28, -0.06, -0.45], [0.28, -1.75, -0.39], [0.05, -0.65, -3.0]]}]}, "measured": ["Measured: refractive index 2.095 (carlfriesite, single crystal, at 589 nm).", "Measured: size of the birefringence 0.208 (at 589 nm, difference of the sodium-light indices of Williams and Gaines)."], "ground_state": {"method": "r²SCAN", "program": "dft", "energy_above_hull_meV_per_atom": 0, "magnetic_order": "none"}, "notes_on_the_results": {"notes": ["The field's k-mesh was a little too coarse. So HSE06's response is corrected by two thirds of the change that r²SCAN shows from that mesh to a converged one, since HSE06's electronic permittivity changed by about that share in our tests. Uncorrected, the mean electronic permittivity is 4.22.", "The remaining notes are on the crystal's structure and ground state.", "An estimate puts this formula's other structure higher. It rests on a stored DFT result in the DFT code's r²SCAN+rVV10, shifted by a fit to the scale of the DFT code's r²SCAN. Only the shift depends on a structure that a learned potential relaxed."]}, "run_times": {"this_property": ["HSE06 single point (24 atoms, 12 k-points): 43 s on 16 vCPUs (Intel Xeon).", "HSE06 DFPT permittivity and Born charges with their ground state (24 atoms, 12 k-points): 13 min on 16 vCPUs (AMD EPYC).", "r²SCAN DFPT permittivity and Born charges with their ground state (24 atoms, 12 k-points): 78 s on 16 vCPUs (AMD EPYC).", "r²SCAN DFPT permittivity and Born charges with their ground state (24 atoms, 30 k-points, further k-points of its own for the field's response): 4 s on one H100 GPU.", "Together these used 3.9 vCPU-hours and 4 s of an H100."]}}